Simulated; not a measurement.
{"formula": "Sr2Ag4ZnGa3", "space_group": "P-4m2", "property": "plasma frequency and Fermi velocity", "method": {"name": "r²SCAN", "program": "The DFT code and BoltzTraP2 26.3.1", "known_error": "In our tests on 28 metals, its plasma frequencies missed the measured ones by 13% in the median and were mostly too high, most of all in the magnets Fe and FeSn, at 1.7 and 2.6 times the measured."}, "notes": ["BoltzTraP2 interpolated the bands from 616 irreducible k-points. The sums over the Fermi surface are at 300 K, without spin–orbit coupling. The plasma frequency is Drude's, unscreened. All electrons are taken to have one mean free path λ, which isn't calculated. Correlations that make electrons heavier are left out."], "structure": {"cell": {"a": 4.505, "c": 10.743}, "sites": [["Sr", "2g", 0, 0.5, 0.251], ["Ag", "1a", 0, 0, 0], ["Ag", "1b", 0.5, 0.5, 0], ["Ag", "2g", 0, 0.5, 0.6288], ["Zn", "1c", 0.5, 0.5, 0.5], ["Ga", "1d", 0, 0, 0.5], ["Ga", "2g", 0, 0.5, 0.8722]], "relaxed_in": "r²SCAN", "starting_structure": "a calculated one from the Alexandria database"}, "values": {"plasma_frequency_eV": 5.15, "rms_fermi_velocity_1e5_m_per_s": 6.57, "resistivity_times_mean_free_path_1e-16_ohm_m2": 13.0, "lowest_plasma_frequency_eV": 4.38, "highest_plasma_frequency_eV": 5.49, "resistivity_times_mean_free_path_along_best_axis_1e-16_ohm_m2": 11.1, "resistivity_times_mean_free_path_along_worst_axis_1e-16_ohm_m2": 20.0}, "ground_state": {"method": "r²SCAN", "program": "dft", "energy_above_hull_meV_per_atom": 57, "magnetic_order": "none"}, "notes_on_the_results": {"notes": ["The plasma frequency is 5.49 eV in the ab plane and 4.38 along c, with a root mean square of 5.15. On their own k-mesh, these sums have 0.51 states per eV and atom at the Fermi level.", "The resistivity times λ is 11.1 × 10⁻¹⁶ Ω m² in the ab plane and 20.0 along c, with a harmonic mean of 13.0."]}, "run_times": {"this_property": ["r²SCAN single point with band energies (10 atoms, 196 k-points, bands at 42 k-points): 28 s on 4 vCPUs (AMD EPYC).", "r²SCAN single point with band energies, 6 runs (10 atoms, 196 k-points): from 15 s (bands at 105 k-points) to 36 s (bands at 320 k-points) on 16 vCPUs (AMD EPYC), summing to 2.8 min.", "BoltzTraP2, band interpolation and Boltzmann transport, 4 runs (10 atoms, 10 bands): from 6 s (42 irreducible k-points) to 10 s (616 irreducible k-points) on 4 vCPUs (AMD EPYC), summing to 33 s.", "Together these used 49 vCPU-minutes."]}}